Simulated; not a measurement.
{"formula": "Y3In2Al", "space_group": "P4/mmm", "property": "plasma frequency and Fermi velocity", "method": {"name": "r²SCAN", "program": "The DFT code and BoltzTraP2 26.3.1", "known_error": "In our tests on 28 metals, its plasma frequencies missed the measured ones by 13% in the median and were mostly too high, most of all in the magnets Fe and FeSn, at 1.7 and 2.6 times the measured."}, "notes": ["BoltzTraP2 interpolated the bands from 355 irreducible k-points. The sums over the Fermi surface are at 300 K, without spin–orbit coupling. The plasma frequency is Drude's, unscreened. All electrons are taken to have one mean free path λ, which isn't calculated. Correlations that make electrons heavier are left out."], "structure": {"cell": {"a": 3.689, "c": 11.202}, "sites": [["Y", "1a", 0, 0, 0], ["Y", "2g", 0, 0, 0.3422], ["In", "2h", 0.5, 0.5, 0.1712], ["Al", "1d", 0.5, 0.5, 0.5]], "relaxed_in": "r²SCAN", "starting_structure": "a calculated one from the Alexandria database"}, "values": {"plasma_frequency_eV": 3.54, "rms_fermi_velocity_1e5_m_per_s": 5.32, "resistivity_times_mean_free_path_1e-16_ohm_m2": 23.3, "lowest_plasma_frequency_eV": 2.99, "highest_plasma_frequency_eV": 3.78, "resistivity_times_mean_free_path_along_best_axis_1e-16_ohm_m2": 21.1, "resistivity_times_mean_free_path_along_worst_axis_1e-16_ohm_m2": 29.3}, "ground_state": {"method": "r²SCAN", "program": "dft", "energy_above_hull_meV_per_atom": 56, "magnetic_order": "none"}, "notes_on_the_results": {"notes": ["The plasma frequency is 3.78 eV in the ab plane and 2.99 along c, with a root mean square of 3.54. On their own k-mesh, these sums have 0.43 states per eV and atom at the Fermi level.", "The resistivity times λ is 21.1 × 10⁻¹⁶ Ω m² in the ab plane and 29.3 along c, with a harmonic mean of 23.3."]}, "run_times": {"this_property": ["r²SCAN single point with band energies, 2 runs (6 atoms, 288 k-points): 9 s (bands at 60 k-points) and 14 s (bands at 140 k-points) on 4 vCPUs (AMD EPYC).", "r²SCAN single point with band energies, 3 runs (6 atoms, 288 k-points): from 7 s to 10 s (both of those: bands at 320 k-points) on 16 vCPUs (AMD EPYC), summing to 24 s.", "BoltzTraP2, band interpolation and Boltzmann transport, 3 runs (6 atoms, 6 bands): from 8 s (60 irreducible k-points) to 10 s (355 irreducible k-points) on 4 vCPUs (AMD EPYC), summing to 27 s.", "Together these used 9.7 vCPU-minutes."]}}